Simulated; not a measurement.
{"formula": "Ni9AlB8", "space_group": "Cmcm", "property": "surface energy and work function", "of": {"face": "(0 0 1)", "termination": "half a plane of Ni, with 2 B at 0.55 Å beneath it as cut"}, "method": {"name": "r²SCAN on a slab", "program": "dft", "known_error": "In our r²SCAN tests, work functions were 0.2 eV too low on average and up to 0.7 (37 faces of 16 crystals), and five elements' mean surface energies within 21% of measurement; compounds' are untested."}, "notes": ["The slab has no spin, so any moment that Ni would take up at the face is left out.", "The surface stress is rough: in our test on one face of a metal, it went from 0.8 to 1.9 N/m with the mesh and the thickness.", "The cut leaves half of one plane on each side, and a face that ends in a whole plane can have very different values.", "The cut breaks 45.8 Ni–B (2.06 to 2.27 Å), 31.7 Ni–Ni (2.48 to 2.73 Å), 7.0 B–B (1.77 Å) and 3.5 Ni–Al (2.76 Å) bonds per nm², for the two new faces together.", "The slab is bare and stoichiometric. A learned potential (PET-OMat) chose its cut and starting positions, from which r²SCAN relaxed it. A reconstruction may have been missed, and no other thickness was tried."], "structure": {"cell": {"a": 7.082, "b": 8.021, "c": 10.686}, "sites": [["Ni", "4a", 0, 0, 0], ["Ni", "8f", 0, 0.2902, 0.0802], ["Ni", "8g", 0.2222, 0.8284, 0.25], ["Ni", "16h", 0.1916, 0.4302, 0.6148], ["Al", "4c", 0, 0.0887, 0.25], ["B", "4c", 0, 0.4309, 0.25], ["B", "4c", 0, 0.647, 0.25], ["B", "8f", 0, 0.2192, 0.6199], ["B", "16h", 0.2123, 0.1701, 0.5514]], "relaxed_in": "r²SCAN", "starting_structure": "a calculated one from the Materials Project", "slab": {"atoms": 72, "thickness_A": 10.7, "surface_cell": {"a": 5.35, "b": 10.7, "gamma": 82.9}}}, "values": {"surface_energy_J_per_m2": 2.22, "work_function_eV": 5.43, "tensile_surface_stress_averaged_over_directions_N_per_m": 4.0, "outer_atoms_move_out_from_slab_middle_A": {"Ni": -0.41}}, "ground_state": {"method": "r²SCAN", "program": "dft", "energy_above_hull_meV_per_atom": 21, "magnetic_order": "none"}, "notes_on_the_results": {"notes": ["Another cut of this face gives 2.19 J/m², as the mean of its two sides."]}, "run_times": {"this_property": ["The learned potential PET-OMat, first guess at the structure, which DFT may not use (36 atoms): 8 s on 4 vCPUs (Intel Xeon).", "The learned potential PET-OMat, screening and relaxations of candidate slabs, 5 runs: from 73 s (at most 112 atoms, 1 face) to 3.5 min (at most 112 atoms, 7 faces) on 16 vCPUs (AMD EPYC), summing to 11 min.", "r²SCAN relaxation in a fixed cell, 5 runs (cell with vacuum): from 67 s (36 atoms, 49 k-points, 6 steps) to 12 min (108 atoms, 28 k-points, 7 steps) on 16 vCPUs (Intel Xeon), summing to 26 min.", "r²SCAN single point, 9 runs: from 77 s (36 atoms, 847 k-points) to 12 min (108 atoms, 55 k-points, cell with vacuum) on 16 vCPUs (Intel Xeon), summing to 41 min.", "Together these used 21 vCPU-hours.", "These runs were for 5 cuts of its faces together."]}}